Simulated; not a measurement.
{"material": "amorphous Ta₀.₇Y₀.₃O₂.₂ on GaN", "family": "amorphous insulators on GaN and silicon carbide", "design": {"channel": "GaN", "host": "Ta", "guest": "Y", "share": 0.3, "nitrogen": 0}, "what": "one periodic stack of amorphous Ta₀.₇Y₀.₃O₂.₂ and GaN(0001), with two interfaces", "formula": "Ga120Ta21Y9H18N120O75", "method": "Quenched from the melt with the learned potential PET-MAD, and partly relaxed in r²SCAN with the channel's inner planes held. The barriers use this stack's line-up, HSE06 edges for the channel, and dielectric-dependent PBE0 edges for the vibrating glass. The channel is two mirrored halves, whose backs are capped with hydrogen and face each other across a gap.", "check_against_measurements": {"summary": "Barriers for holes were compared with 18 photoemission values from three groups, mostly of simple oxides on GaN. A change of insulator within one group's values was 0.63 eV off, against 1.03 eV for predicting no change, but among the metal oxides alone it was hardly better than predicting no change. Barriers for electrons failed the same check (1.6 eV off, no better than no change), and oxynitrides, the interface's own dipole and the other properties are unchecked.", "properties": {"barrier for holes": {"bar": "missed, with an error in a change of 0.63 eV, where 0.5 was allowed and predicting no change gives 1.03", "least_change_taken_as_resolved": "0.65 eV"}}, "failed": {"barrier for electrons": "an error in a change of 1.63 eV, against a bar of 0.50 and 1.60 for predicting no change"}}, "known_limit": "Against 12 measured cases on GaN and SiC, ten of this method's conduction edges were within about 0.8 eV, as often high as low. MgO's was about 3 eV too low, and that of an oxide of Al and Ti 1.5 eV too high. So a change in the barrier for electrons between insulators was no better than predicting none.", "caveats": ["By our own rule, a cell is partly crystallised if its cations' strongest Bragg peak is over half a perfect crystal's. Glassy ones have 0.15 to 0.4 of it, and some lie between.", "The hybrid's gaps of these glasses can miss those of real films by about 2 eV either way. Silica's is 9.9 eV against a measured 8.9 (Afanas'ev and Stesmans, 2000), and MgO's barriers on GaN are 2.3 eV for holes and 0.1 for electrons, against a measured 1.2 and 2.8 (Supardan and colleagues, 2019)."], "against_photoemission": "This very pair wasn't compared. In the check's Ta₂O₅ on GaN, the insulator's conduction edge over the channel's valence edge is 0.78 eV above one group's measured value, and the barrier for holes is 0.44 eV above one group's measured value. This design may miss by another amount.", "quench_ps": 13.8, "partly_crystallised": false, "strongest_bragg_peak_of_the_cations": 0.365, "barriers_ev": {"electrons": 1.526, "holes": 1.179}, "r2scan_gap_at_one_k_point_ev": 2.33, "largest_force_left_ev_angstrom": 0.065, "structure_from_learned_potential": {"lattice_angstrom": [[9.567, 5.524, 0.0], [-9.567, 5.524, 0.0], [0.0, 0.0, 44.973]], "sites_fractional": [["Ga", 0.002, 0.5133, 0.6243], ["Ga", 0.1812, 0.8434, 0.6238], ["Ga", 0.0047, 0.0058, 0.6168], ["Ga", 0.174, 0.3416, 0.6258], ["Ga", 0.3382, 0.6726, 0.625], ["Ga", 0.3408, 0.1735, 0.6247], ["Ga", 0.5031, 0.5094, 0.6239], ["Ga", 0.667, 0.8406, 0.6211], ["Ga", 0.5075, 0.0085, 0.6221], ["Ga", 0.6724, 0.3442, 0.6257], ["Ga", 0.8319, 0.6728, 0.6227], ["Ga", 0.8411, 0.1762, 0.6258], ["N", 0.1708, 0.6736, 0.6093], ["N", 0.3408, 0.0107, 0.6083], ["N", 0.1726, 0.1726, 0.6098], ["N", 0.3357, 0.5036, 0.6096], ["N", 0.5016, 0.8399, 0.6084], ["N", 0.5043, 0.3416, 0.6106], ["N", 0.6676, 0.6736, 0.6081], ["N", 0.8384, 0.0086, 0.6094], ["N", 0.6778, 0.179, 0.6105], ["N", 0.8348, 0.508, 0.6088], ["N", 0.0067, 0.8383, 0.6108], ["N", 0.0066, 0.3442, 0.6117], ["Ga", 0.1673, 0.6671, 0.5664], ["Ga", 0.3342, 0.0015, 0.5658], ["Ga", 0.1699, 0.1696, 0.5657], ["Ga", 0.3337, 0.5006, 0.5665], ["Ga", 0.4988, 0.8334, 0.5657], ["Ga", 0.5012, 0.3347, 0.5668], ["Ga", 0.6661, 0.6665, 0.5655], ["Ga", 0.8325, 0.0014, 0.5653], ["Ga", 0.6687, 0.1692, 0.5667], ["Ga", 0.8333, 0.5001, 0.5661], ["Ga", 0.0011, 0.832, 0.5657], ["Ga", 0.0013, 0.3353, 0.5673], ["N", 0.0, 0.5, 0.5519], ["N", 0.1667, 0.8333, 0.5519], ["N", 0.0, 0.0, 0.5519], ["N", 0.1667, 0.3333, 0.5519], ["N", 0.3333, 0.6667, 0.5519], ["N", 0.3333, 0.1667, 0.5519], ["N", 0.5, 0.5, 0.5519], ["N", 0.6667, 0.8333, 0.5519], ["N", 0.5, 0.0, 0.5519], ["N", 0.6667, 0.3333, 0.5519], ["N", 0.8333, 0.6667, 0.5519], ["N", 0.8333, 0.1667, 0.5519], ["Ga", 0.0, 0.5, 0.5084], ["Ga", 0.1667, 0.8333, 0.5084], ["Ga", 0.0, 0.0, 0.5084], ["Ga", 0.1667, 0.3333, 0.5084], ["Ga", 0.3333, 0.6667, 0.5084], ["Ga", 0.3333, 0.1667, 0.5084], ["Ga", 0.5, 0.5, 0.5084], ["Ga", 0.6667, 0.8333, 0.5084], ["Ga", 0.5, 0.0, 0.5084], ["Ga", 0.6667, 0.3333, 0.5084], ["Ga", 0.8333, 0.6667, 0.5084], ["Ga", 0.8333, 0.1667, 0.5084], ["N", 0.1667, 0.6667, 0.4941], ["N", 0.3333, 1.0, 0.4941], ["N", 0.1667, 0.1667, 0.4941], ["N", 0.3333, 0.5, 0.4941], ["N", 0.5, 0.8333, 0.4941], ["N", 0.5, 0.3333, 0.4941], ["N", 0.6667, 0.6667, 0.4941], ["N", 0.8333, 1.0, 0.4941], ["N", 0.6667, 0.1667, 0.4941], ["N", 0.8333, 0.5, 0.4941], ["N", 0.0, 0.8333, 0.4941], ["N", 1.0, 0.3333, 0.4941], ["Ga", 0.1667, 0.6667, 0.4506], ["Ga", 0.3333, 1.0, 0.4506], ["Ga", 0.1667, 0.1667, 0.4506], ["Ga", 0.3333, 0.5, 0.4506], ["Ga", 0.5, 0.8333, 0.4506], ["Ga", 0.5, 0.3333, 0.4506], ["Ga", 0.6667, 0.6667, 0.4506], ["Ga", 0.8333, 1.0, 0.4506], ["Ga", 0.6667, 0.1667, 0.4506], ["Ga", 0.8333, 0.5, 0.4506], ["Ga", 0.0, 0.8333, 0.4506], ["Ga", 1.0, 0.3333, 0.4506], ["N", 0.0, 0.5, 0.4364], ["N", 0.1667, 0.8333, 0.4364], ["N", 0.0, 0.0, 0.4364], ["N", 0.1667, 0.3333, 0.4364], ["N", 0.3333, 0.6667, 0.4364], ["N", 0.3333, 0.1667, 0.4364], ["N", 0.5, 0.5, 0.4364], ["N", 0.6667, 0.8333, 0.4364], ["N", 0.5, 0.0, 0.4364], ["N", 0.6667, 0.3333, 0.4364], ["N", 0.8333, 0.6667, 0.4364], ["N", 0.8333, 0.1667, 0.4364], ["Ga", 0.0, 0.5, 0.3929], ["Ga", 0.1667, 0.8333, 0.3929], ["Ga", 0.0, 0.0, 0.3929], ["Ga", 0.1667, 0.3333, 0.3929], ["Ga", 0.3333, 0.6667, 0.3929], ["Ga", 0.3333, 0.1667, 0.3929], ["Ga", 0.5, 0.5, 0.3929], ["Ga", 0.6667, 0.8333, 0.3929], ["Ga", 0.5, 0.0, 0.3929], ["Ga", 0.6667, 0.3333, 0.3929], ["Ga", 0.8333, 0.6667, 0.3929], ["Ga", 0.8333, 0.1667, 0.3929], ["N", 0.1667, 0.6667, 0.3786], ["N", 0.3333, 1.0, 0.3786], ["N", 0.1667, 0.1667, 0.3786], ["N", 0.3333, 0.5, 0.3786], ["N", 0.5, 0.8333, 0.3786], ["N", 0.5, 0.3333, 0.3786], ["N", 0.6667, 0.6667, 0.3786], ["N", 0.8333, 1.0, 0.3786], ["N", 0.6667, 0.1667, 0.3786], ["N", 0.8333, 0.5, 0.3786], ["N", 0.0, 0.8333, 0.3786], ["N", 1.0, 0.3333, 0.3786], ["H", 0.3333, 1.0, 0.356], ["H", 0.1667, 0.1667, 0.356], ["H", 0.3333, 0.5, 0.356], ["H", 0.5, 0.8333, 0.356], ["H", 0.6667, 0.6667, 0.356], ["H", 0.6667, 0.1667, 0.356], ["H", 0.8333, 0.5, 0.356], ["H", 0.0, 0.8333, 0.356], ["H", 1.0, 0.3333, 0.356], ["Ga", 0.9919, 0.5006, 0.9988], ["Ga", 0.1668, 0.8342, 0.9983], ["Ga", 0.9987, 0.0003, 0.0032], ["Ga", 0.1657, 0.3302, 0.0008], ["Ga", 0.3248, 0.661, 0.9982], ["Ga", 0.3295, 0.1653, 0.0014], ["Ga", 0.4984, 0.4979, 0.9999], ["Ga", 0.6641, 0.8316, 0.0004], ["Ga", 0.4966, 0.9979, 0.0], ["Ga", 0.6638, 0.3339, 0.0001], ["Ga", 0.8304, 0.6668, 0.0017], ["Ga", 0.8332, 0.1666, 0.0009], ["N", 0.1602, 0.6651, 0.0136], ["N", 0.3319, 0.9997, 0.0146], ["N", 0.1637, 0.1663, 0.0162], ["N", 0.3317, 0.499, 0.0139], ["N", 0.4952, 0.8286, 0.0132], ["N", 0.4981, 0.3319, 0.0146], ["N", 0.6623, 0.6654, 0.0143], ["N", 0.8295, 0.9989, 0.0152], ["N", 0.6658, 0.1668, 0.0136], ["N", 0.8285, 0.4987, 0.0151], ["N", 0.9993, 0.8325, 0.0142], ["N", 0.9996, 0.3354, 0.0132], ["Ga", 0.1658, 0.6666, 0.057], ["Ga", 0.3329, 0.9996, 0.0576], ["Ga", 0.1668, 0.1672, 0.0587], ["Ga", 0.3334, 0.5005, 0.0573], ["Ga", 0.499, 0.8323, 0.0571], ["Ga", 0.5001, 0.3333, 0.0578], ["Ga", 0.6658, 0.6663, 0.0578], ["Ga", 0.8325, 0.9998, 0.0583], ["Ga", 0.6663, 0.1667, 0.0574], ["Ga", 0.8331, 0.4995, 0.058], ["Ga", 0.0008, 0.8329, 0.0578], ["Ga", 0.0003, 0.3342, 0.0573], ["N", 0.0, 0.5, 0.072], ["N", 0.1667, 0.8333, 0.072], ["N", 0.0, 0.0, 0.072], ["N", 0.1667, 0.3333, 0.072], ["N", 0.3333, 0.6667, 0.072], ["N", 0.3333, 0.1667, 0.072], ["N", 0.5, 0.5, 0.072], ["N", 0.6667, 0.8333, 0.072], ["N", 0.5, 0.0, 0.072], ["N", 0.6667, 0.3333, 0.072], ["N", 0.8333, 0.6667, 0.072], ["N", 0.8333, 0.1667, 0.072], ["Ga", 0.0, 0.5, 0.1155], ["Ga", 0.1667, 0.8333, 0.1155], ["Ga", 0.0, 0.0, 0.1155], ["Ga", 0.1667, 0.3333, 0.1155], ["Ga", 0.3333, 0.6667, 0.1155], ["Ga", 0.3333, 0.1667, 0.1155], ["Ga", 0.5, 0.5, 0.1155], ["Ga", 0.6667, 0.8333, 0.1155], ["Ga", 0.5, 0.0, 0.1155], ["Ga", 0.6667, 0.3333, 0.1155], ["Ga", 0.8333, 0.6667, 0.1155], ["Ga", 0.8333, 0.1667, 0.1155], ["N", 0.1667, 0.6667, 0.1297], ["N", 0.3333, 1.0, 0.1297], ["N", 0.1667, 0.1667, 0.1297], ["N", 0.3333, 0.5, 0.1297], ["N", 0.5, 0.8333, 0.1297], ["N", 0.5, 0.3333, 0.1297], ["N", 0.6667, 0.6667, 0.1297], ["N", 0.8333, 1.0, 0.1297], ["N", 0.6667, 0.1667, 0.1297], ["N", 0.8333, 0.5, 0.1297], ["N", 0.0, 0.8333, 0.1297], ["N", 1.0, 0.3333, 0.1297], ["Ga", 0.1667, 0.6667, 0.1732], ["Ga", 0.3333, 1.0, 0.1732], ["Ga", 0.1667, 0.1667, 0.1732], ["Ga", 0.3333, 0.5, 0.1732], ["Ga", 0.5, 0.8333, 0.1732], ["Ga", 0.5, 0.3333, 0.1732], ["Ga", 0.6667, 0.6667, 0.1732], ["Ga", 0.8333, 1.0, 0.1732], ["Ga", 0.6667, 0.1667, 0.1732], ["Ga", 0.8333, 0.5, 0.1732], ["Ga", 0.0, 0.8333, 0.1732], ["Ga", 1.0, 0.3333, 0.1732], ["N", 0.0, 0.5, 0.1875], ["N", 0.1667, 0.8333, 0.1875], ["N", 0.0, 0.0, 0.1875], ["N", 0.1667, 0.3333, 0.1875], ["N", 0.3333, 0.6667, 0.1875], ["N", 0.3333, 0.1667, 0.1875], ["N", 0.5, 0.5, 0.1875], ["N", 0.6667, 0.8333, 0.1875], ["N", 0.5, 0.0, 0.1875], ["N", 0.6667, 0.3333, 0.1875], ["N", 0.8333, 0.6667, 0.1875], ["N", 0.8333, 0.1667, 0.1875], ["Ga", 0.0, 0.5, 0.231], ["Ga", 0.1667, 0.8333, 0.231], ["Ga", 0.0, 0.0, 0.231], ["Ga", 0.1667, 0.3333, 0.231], ["Ga", 0.3333, 0.6667, 0.231], ["Ga", 0.3333, 0.1667, 0.231], ["Ga", 0.5, 0.5, 0.231], ["Ga", 0.6667, 0.8333, 0.231], ["Ga", 0.5, 0.0, 0.231], ["Ga", 0.6667, 0.3333, 0.231], ["Ga", 0.8333, 0.6667, 0.231], ["Ga", 0.8333, 0.1667, 0.231], ["N", 0.1667, 0.6667, 0.2452], ["N", 0.3333, 1.0, 0.2452], ["N", 0.1667, 0.1667, 0.2452], ["N", 0.3333, 0.5, 0.2452], ["N", 0.5, 0.8333, 0.2452], ["N", 0.5, 0.3333, 0.2452], ["N", 0.6667, 0.6667, 0.2452], ["N", 0.8333, 1.0, 0.2452], ["N", 0.6667, 0.1667, 0.2452], ["N", 0.8333, 0.5, 0.2452], ["N", 0.0, 0.8333, 0.2452], ["N", 1.0, 0.3333, 0.2452], ["H", 0.3333, 1.0, 0.2679], ["H", 0.1667, 0.1667, 0.2679], ["H", 0.3333, 0.5, 0.2679], ["H", 0.5, 0.8333, 0.2679], ["H", 0.6667, 0.6667, 0.2679], ["H", 0.6667, 0.1667, 0.2679], ["H", 0.8333, 0.5, 0.2679], ["H", 0.0, 0.8333, 0.2679], ["H", 1.0, 0.3333, 0.2679], ["O", 0.4823, 0.835, 0.8403], ["O", 0.7812, 0.3532, 0.9033], ["O", 0.7165, 0.1374, 0.8584], ["Y", 0.1882, 0.6823, 0.6907], ["O", 0.9656, 0.2379, 0.7346], ["O", 0.3243, 0.21, 0.9075], ["Ta", 0.0099, 0.4428, 0.7366], ["O", 0.1819, 0.4381, 0.8371], ["O", 0.7305, 0.029, 0.9101], ["Y", 0.8743, 0.1742, 0.7839], ["O", 0.5001, 0.0323, 0.8939], ["Y", 0.4641, 0.3573, 0.6986], ["O", 0.9072, 0.3327, 0.8251], ["O", 0.1751, 0.328, 0.9587], ["Ta", 0.2647, 0.2001, 0.771], ["O", 0.7494, 0.8967, 0.8636], ["O", 0.8519, 0.4454, 0.7224], ["O", 0.0389, 0.0649, 0.7017], ["O", 0.9563, 0.5249, 0.8579], ["Ta", 0.8652, 0.3187, 0.8686], ["O", 0.3642, 0.1775, 0.6659], ["O", 0.6724, 0.5466, 0.7104], ["O", 0.8367, 0.152, 0.9588], ["O", 0.307, 0.9647, 0.8283], ["O", 0.3138, 0.2589, 0.8137], ["O", 0.4772, 0.5267, 0.8591], ["Ta", 0.6062, 0.9459, 0.8745], ["O", 0.9914, 0.8167, 0.865], ["Ta", 0.055, 0.5305, 0.8167], ["O", 0.441, 0.9411, 0.7187], ["O", 0.2982, 0.4538, 0.909], ["O", 0.7551, 0.9517, 0.7669], ["O", 0.9829, 0.728, 0.7063], ["O", 0.6626, 0.8395, 0.6616], ["O", 0.5613, 0.7106, 0.7232], ["O", 0.1944, 0.6972, 0.846], ["Ta", 0.1508, 0.2557, 0.8294], ["O", 0.6708, 0.3419, 0.9582], ["Ta", 0.3866, 0.0299, 0.6875], ["Ta", 0.9446, 0.9637, 0.8597], ["O", 0.4523, 0.9289, 0.78], ["O", 0.6921, 0.1749, 0.7614], ["O", 0.6917, 0.3935, 0.6657], ["O", 0.2881, 0.6446, 0.9584], ["O", 0.1863, 0.8598, 0.958], ["O", 0.6744, 0.5245, 0.9057], ["O", 0.0888, 0.4307, 0.6985], ["O", 0.9664, 0.6288, 0.8014], ["O", 0.1457, 0.625, 0.7371], ["O", 0.3033, 0.1762, 0.9617], ["Ta", 0.0253, 0.2293, 0.6927], ["O", 0.899, 0.7873, 0.7596], ["O", 0.1079, 0.2364, 0.7881], ["O", 0.6666, 0.66, 0.7838], ["Ta", 0.3354, 0.3454, 0.9364], ["O", 0.9833, 0.5612, 0.6633], ["Ta", 0.8393, 0.9971, 0.9391], ["Y", 0.3578, 0.1083, 0.8665], ["O", 0.8179, 0.8373, 0.7124], ["O", 0.3287, 0.6624, 0.6641], ["O", 0.1927, 0.6425, 0.901], ["O", 0.9159, 0.8777, 0.8185], ["O", 0.4995, 0.1908, 0.7155], ["O", 0.9532, 0.1198, 0.8343], ["O", 0.1487, 0.1158, 0.8587], ["Y", 0.1154, 0.4643, 0.9315], ["O", 0.4864, 0.4721, 0.9588], ["O", 0.8149, 0.6446, 0.9611], ["O", 0.8027, 0.6853, 0.6631], ["O", 0.5116, 0.5344, 0.6655], ["O", 0.2353, 0.8746, 0.6633], ["Ta", 0.716, 0.7873, 0.7507], ["O", 0.9518, 0.9843, 0.9052], ["O", 0.8792, 0.1743, 0.6663], ["O", 0.7474, 0.5925, 0.8351], ["Ta", 0.3487, 0.835, 0.8136], ["O", 0.5219, 0.0375, 0.6619], ["Y", 0.649, 0.1598, 0.9311], ["Ta", 0.8028, 0.5126, 0.9348], ["O", 0.22, 0.8994, 0.8962], ["O", 0.5503, 0.3059, 0.8585], ["Ta", 0.6175, 0.4909, 0.8653], ["Ta", 0.8303, 0.5478, 0.6899], ["Y", 0.1538, 0.0037, 0.9317], ["O", 0.9593, 0.6411, 0.9112], ["O", 0.0102, 0.4199, 0.7788], ["Ta", 0.6512, 0.7033, 0.6866], ["O", 0.2148, 0.9641, 0.7139], ["O", 0.0019, 0.3148, 0.89], ["O", 0.7008, 0.8478, 0.959], ["O", 0.9542, 0.4839, 0.9577], ["Ta", 0.5092, 0.0785, 0.7507], ["Y", 0.3369, 0.604, 0.8708], ["Ta", 0.8453, 0.7069, 0.8012], ["O", 0.1139, 0.0301, 0.7593], ["Ta", 0.0826, 0.7181, 0.879], ["O", 0.231, 0.6566, 0.7958], ["Ta", 0.0314, 0.9102, 0.7236], ["Y", 0.3458, 0.8297, 0.9297], ["O", 0.4997, 0.9975, 0.9594], ["O", 0.1772, 0.2978, 0.6654], ["O", 0.4864, 0.7861, 0.8979], ["O", 0.4041, 0.1472, 0.7713], ["O", 0.3281, 0.3176, 0.7388], ["O", 0.9962, 0.0116, 0.9619]]}, "structure_after_r2scan": {"lattice_angstrom": [[9.567, 5.524, 0.0], [-9.567, 5.524, 0.0], [0.0, 0.0, 44.973]], "sites_fractional": [["Ga", 0.0013, 0.5096, 0.6244], ["Ga", 0.1804, 0.8401, 0.6239], ["Ga", 0.0042, 0.0037, 0.6175], ["Ga", 0.1735, 0.3377, 0.626], ["Ga", 0.3369, 0.6691, 0.6251], ["Ga", 0.3401, 0.1701, 0.6249], ["Ga", 0.5024, 0.5058, 0.6241], ["Ga", 0.6662, 0.8373, 0.6216], ["Ga", 0.5067, 0.0053, 0.6222], ["Ga", 0.6716, 0.3407, 0.6256], ["Ga", 0.8315, 0.6697, 0.623], ["Ga", 0.8406, 0.1728, 0.626], ["N", 0.1697, 0.6705, 0.6093], ["N", 0.3403, 0.0079, 0.6084], ["N", 0.1724, 0.1697, 0.6097], ["N", 0.3353, 0.5005, 0.6097], ["N", 0.5012, 0.8369, 0.6086], ["N", 0.5037, 0.3384, 0.6106], ["N", 0.6673, 0.6708, 0.6083], ["N", 0.8374, 0.0055, 0.6095], ["N", 0.6773, 0.1761, 0.6106], ["N", 0.8345, 0.5055, 0.6089], ["N", 0.0059, 0.836, 0.6109], ["N", 0.0063, 0.3409, 0.6117], ["Ga", 0.1672, 0.6667, 0.5665], ["Ga", 0.3342, 0.0013, 0.5659], ["Ga", 0.1697, 0.1692, 0.5658], ["Ga", 0.3336, 0.5003, 0.5667], ["Ga", 0.4988, 0.8331, 0.5659], ["Ga", 0.5009, 0.3343, 0.5669], ["Ga", 0.666, 0.6662, 0.5657], ["Ga", 0.8324, 0.001, 0.5655], ["Ga", 0.6687, 0.1689, 0.5668], ["Ga", 0.8332, 0.4999, 0.5662], ["Ga", 0.001, 0.8319, 0.566], ["Ga", 0.0013, 0.335, 0.5674], ["N", 0.0, 0.5, 0.5519], ["N", 0.1667, 0.8333, 0.5519], ["N", 0.0, 0.0, 0.5519], ["N", 0.1667, 0.3333, 0.5519], ["N", 0.3333, 0.6667, 0.5519], ["N", 0.3333, 0.1667, 0.5519], ["N", 0.5, 0.5, 0.5519], ["N", 0.6667, 0.8333, 0.5519], ["N", 0.5, 0.0, 0.5519], ["N", 0.6667, 0.3333, 0.5519], ["N", 0.8333, 0.6667, 0.5519], ["N", 0.8333, 0.1667, 0.5519], ["Ga", 0.0, 0.5, 0.5084], ["Ga", 0.1667, 0.8333, 0.5084], ["Ga", 0.0, 0.0, 0.5084], ["Ga", 0.1667, 0.3333, 0.5084], ["Ga", 0.3333, 0.6667, 0.5084], ["Ga", 0.3333, 0.1667, 0.5084], ["Ga", 0.5, 0.5, 0.5084], ["Ga", 0.6667, 0.8333, 0.5084], ["Ga", 0.5, 0.0, 0.5084], ["Ga", 0.6667, 0.3333, 0.5084], ["Ga", 0.8333, 0.6667, 0.5084], ["Ga", 0.8333, 0.1667, 0.5084], ["N", 0.1667, 0.6667, 0.4941], ["N", 0.3333, 1.0, 0.4941], ["N", 0.1667, 0.1667, 0.4941], ["N", 0.3333, 0.5, 0.4941], ["N", 0.5, 0.8333, 0.4941], ["N", 0.5, 0.3333, 0.4941], ["N", 0.6667, 0.6667, 0.4941], ["N", 0.8333, 1.0, 0.4941], ["N", 0.6667, 0.1667, 0.4941], ["N", 0.8333, 0.5, 0.4941], ["N", 0.0, 0.8333, 0.4941], ["N", 1.0, 0.3333, 0.4941], ["Ga", 0.1667, 0.6667, 0.4506], ["Ga", 0.3333, 1.0, 0.4506], ["Ga", 0.1667, 0.1667, 0.4506], ["Ga", 0.3333, 0.5, 0.4506], ["Ga", 0.5, 0.8333, 0.4506], ["Ga", 0.5, 0.3333, 0.4506], ["Ga", 0.6667, 0.6667, 0.4506], ["Ga", 0.8333, 1.0, 0.4506], ["Ga", 0.6667, 0.1667, 0.4506], ["Ga", 0.8333, 0.5, 0.4506], ["Ga", 0.0, 0.8333, 0.4506], ["Ga", 1.0, 0.3333, 0.4506], ["N", 0.0, 0.5, 0.4364], ["N", 0.1667, 0.8333, 0.4364], ["N", 0.0, 0.0, 0.4364], ["N", 0.1667, 0.3333, 0.4364], ["N", 0.3333, 0.6667, 0.4364], ["N", 0.3333, 0.1667, 0.4364], ["N", 0.5, 0.5, 0.4364], ["N", 0.6667, 0.8333, 0.4364], ["N", 0.5, 0.0, 0.4364], ["N", 0.6667, 0.3333, 0.4364], ["N", 0.8333, 0.6667, 0.4364], ["N", 0.8333, 0.1667, 0.4364], ["Ga", 0.0, 0.5, 0.3929], ["Ga", 0.1667, 0.8333, 0.3929], ["Ga", 0.0, 0.0, 0.3929], ["Ga", 0.1667, 0.3333, 0.3929], ["Ga", 0.3333, 0.6667, 0.3929], ["Ga", 0.3333, 0.1667, 0.3929], ["Ga", 0.5, 0.5, 0.3929], ["Ga", 0.6667, 0.8333, 0.3929], ["Ga", 0.5, 0.0, 0.3929], ["Ga", 0.6667, 0.3333, 0.3929], ["Ga", 0.8333, 0.6667, 0.3929], ["Ga", 0.8333, 0.1667, 0.3929], ["N", 0.1667, 0.6667, 0.3786], ["N", 0.3333, 1.0, 0.3786], ["N", 0.1667, 0.1667, 0.3786], ["N", 0.3333, 0.5, 0.3786], ["N", 0.5, 0.8333, 0.3786], ["N", 0.5, 0.3333, 0.3786], ["N", 0.6667, 0.6667, 0.3786], ["N", 0.8333, 1.0, 0.3786], ["N", 0.6667, 0.1667, 0.3786], ["N", 0.8333, 0.5, 0.3786], ["N", 0.0, 0.8333, 0.3786], ["N", 1.0, 0.3333, 0.3786], ["H", 0.3333, 1.0, 0.356], ["H", 0.1667, 0.1667, 0.356], ["H", 0.3333, 0.5, 0.356], ["H", 0.5, 0.8333, 0.356], ["H", 0.6667, 0.6667, 0.356], ["H", 0.6667, 0.1667, 0.356], ["H", 0.8333, 0.5, 0.356], ["H", 0.0, 0.8333, 0.356], ["H", 1.0, 0.3333, 0.356], ["Ga", 0.991, 0.4981, 0.9988], ["Ga", 0.1658, 0.8316, 0.9983], ["Ga", 0.9979, 0.9978, 0.0029], ["Ga", 0.1653, 0.3278, 0.0008], ["Ga", 0.3229, 0.6576, 0.9981], ["Ga", 0.3283, 0.1626, 0.0014], ["Ga", 0.4972, 0.4949, 0.9997], ["Ga", 0.6631, 0.8287, 0.0005], ["Ga", 0.4951, 0.9942, 0.9999], ["Ga", 0.6627, 0.3305, 1.0], ["Ga", 0.8292, 0.6635, 0.0015], ["Ga", 0.8326, 0.1637, 0.0005], ["N", 0.1592, 0.6628, 0.0137], ["N", 0.3312, 0.9974, 0.0146], ["N", 0.1627, 0.1637, 0.0161], ["N", 0.3312, 0.4962, 0.0139], ["N", 0.4941, 0.8254, 0.0132], ["N", 0.4974, 0.3294, 0.0145], ["N", 0.6615, 0.6624, 0.0142], ["N", 0.829, 0.9966, 0.0152], ["N", 0.665, 0.1636, 0.0135], ["N", 0.8275, 0.4958, 0.0151], ["N", 0.998, 0.8298, 0.0141], ["N", 0.9989, 0.3328, 0.0131], ["Ga", 0.1656, 0.6664, 0.057], ["Ga", 0.3329, 0.9994, 0.0576], ["Ga", 0.1666, 0.1669, 0.0586], ["Ga", 0.3334, 0.5002, 0.0573], ["Ga", 0.4987, 0.8318, 0.057], ["Ga", 0.5, 0.3331, 0.0577], ["Ga", 0.6657, 0.6659, 0.0577], ["Ga", 0.8325, 0.9997, 0.0582], ["Ga", 0.6662, 0.1663, 0.0573], ["Ga", 0.833, 0.4992, 0.0579], ["Ga", 0.0006, 0.8325, 0.0577], ["Ga", 0.0002, 0.3339, 0.0572], ["N", 0.0, 0.5, 0.072], ["N", 0.1667, 0.8333, 0.072], ["N", 0.0, 0.0, 0.072], ["N", 0.1667, 0.3333, 0.072], ["N", 0.3333, 0.6667, 0.072], ["N", 0.3333, 0.1667, 0.072], ["N", 0.5, 0.5, 0.072], ["N", 0.6667, 0.8333, 0.072], ["N", 0.5, 0.0, 0.072], ["N", 0.6667, 0.3333, 0.072], ["N", 0.8333, 0.6667, 0.072], ["N", 0.8333, 0.1667, 0.072], ["Ga", 0.0, 0.5, 0.1155], ["Ga", 0.1667, 0.8333, 0.1155], ["Ga", 0.0, 0.0, 0.1155], ["Ga", 0.1667, 0.3333, 0.1155], ["Ga", 0.3333, 0.6667, 0.1155], ["Ga", 0.3333, 0.1667, 0.1155], ["Ga", 0.5, 0.5, 0.1155], ["Ga", 0.6667, 0.8333, 0.1155], ["Ga", 0.5, 0.0, 0.1155], ["Ga", 0.6667, 0.3333, 0.1155], ["Ga", 0.8333, 0.6667, 0.1155], ["Ga", 0.8333, 0.1667, 0.1155], ["N", 0.1667, 0.6667, 0.1297], ["N", 0.3333, 1.0, 0.1297], ["N", 0.1667, 0.1667, 0.1297], ["N", 0.3333, 0.5, 0.1297], ["N", 0.5, 0.8333, 0.1297], ["N", 0.5, 0.3333, 0.1297], ["N", 0.6667, 0.6667, 0.1297], ["N", 0.8333, 1.0, 0.1297], ["N", 0.6667, 0.1667, 0.1297], ["N", 0.8333, 0.5, 0.1297], ["N", 0.0, 0.8333, 0.1297], ["N", 1.0, 0.3333, 0.1297], ["Ga", 0.1667, 0.6667, 0.1732], ["Ga", 0.3333, 1.0, 0.1732], ["Ga", 0.1667, 0.1667, 0.1732], ["Ga", 0.3333, 0.5, 0.1732], ["Ga", 0.5, 0.8333, 0.1732], ["Ga", 0.5, 0.3333, 0.1732], ["Ga", 0.6667, 0.6667, 0.1732], ["Ga", 0.8333, 1.0, 0.1732], ["Ga", 0.6667, 0.1667, 0.1732], ["Ga", 0.8333, 0.5, 0.1732], ["Ga", 0.0, 0.8333, 0.1732], ["Ga", 1.0, 0.3333, 0.1732], ["N", 0.0, 0.5, 0.1875], ["N", 0.1667, 0.8333, 0.1875], ["N", 0.0, 0.0, 0.1875], ["N", 0.1667, 0.3333, 0.1875], ["N", 0.3333, 0.6667, 0.1875], ["N", 0.3333, 0.1667, 0.1875], ["N", 0.5, 0.5, 0.1875], ["N", 0.6667, 0.8333, 0.1875], ["N", 0.5, 0.0, 0.1875], ["N", 0.6667, 0.3333, 0.1875], ["N", 0.8333, 0.6667, 0.1875], ["N", 0.8333, 0.1667, 0.1875], ["Ga", 0.0, 0.5, 0.231], ["Ga", 0.1667, 0.8333, 0.231], ["Ga", 0.0, 0.0, 0.231], ["Ga", 0.1667, 0.3333, 0.231], ["Ga", 0.3333, 0.6667, 0.231], ["Ga", 0.3333, 0.1667, 0.231], ["Ga", 0.5, 0.5, 0.231], ["Ga", 0.6667, 0.8333, 0.231], ["Ga", 0.5, 0.0, 0.231], ["Ga", 0.6667, 0.3333, 0.231], ["Ga", 0.8333, 0.6667, 0.231], ["Ga", 0.8333, 0.1667, 0.231], ["N", 0.1667, 0.6667, 0.2452], ["N", 0.3333, 1.0, 0.2452], ["N", 0.1667, 0.1667, 0.2452], ["N", 0.3333, 0.5, 0.2452], ["N", 0.5, 0.8333, 0.2452], ["N", 0.5, 0.3333, 0.2452], ["N", 0.6667, 0.6667, 0.2452], ["N", 0.8333, 1.0, 0.2452], ["N", 0.6667, 0.1667, 0.2452], ["N", 0.8333, 0.5, 0.2452], ["N", 0.0, 0.8333, 0.2452], ["N", 1.0, 0.3333, 0.2452], ["H", 0.3333, 1.0, 0.2679], ["H", 0.1667, 0.1667, 0.2679], ["H", 0.3333, 0.5, 0.2679], ["H", 0.5, 0.8333, 0.2679], ["H", 0.6667, 0.6667, 0.2679], ["H", 0.6667, 0.1667, 0.2679], ["H", 0.8333, 0.5, 0.2679], ["H", 0.0, 0.8333, 0.2679], ["H", 1.0, 0.3333, 0.2679], ["O", 0.4786, 0.8232, 0.84], ["O", 0.779, 0.342, 0.9037], ["O", 0.7098, 0.123, 0.8587], ["Y", 0.188, 0.6743, 0.6915], ["O", 0.9627, 0.2241, 0.7347], ["O", 0.3225, 0.2007, 0.9073], ["Ta", 0.0089, 0.4302, 0.737], ["O", 0.1759, 0.4232, 0.8372], ["O", 0.7216, 0.014, 0.9105], ["Y", 0.8701, 0.1595, 0.7839], ["O", 0.4934, 0.019, 0.8942], ["Y", 0.4591, 0.3479, 0.6994], ["O", 0.9016, 0.3176, 0.8253], ["O", 0.1726, 0.32, 0.9589], ["Ta", 0.2609, 0.1856, 0.7717], ["O", 0.7423, 0.8826, 0.8638], ["O", 0.851, 0.4321, 0.7222], ["O", 0.0382, 0.0528, 0.7018], ["O", 0.9542, 0.5102, 0.8584], ["Ta", 0.8599, 0.3043, 0.8688], ["O", 0.3638, 0.1709, 0.666], ["O", 0.6715, 0.5358, 0.7106], ["O", 0.8352, 0.1452, 0.9585], ["O", 0.2984, 0.9478, 0.8284], ["O", 0.3086, 0.242, 0.8147], ["O", 0.4674, 0.506, 0.8593], ["Ta", 0.5995, 0.9317, 0.8747], ["O", 0.9845, 0.8012, 0.8651], ["Ta", 0.0509, 0.5155, 0.817], ["O", 0.4384, 0.9313, 0.7183], ["O", 0.2912, 0.4416, 0.9091], ["O", 0.7497, 0.935, 0.7678], ["O", 0.9802, 0.7148, 0.7068], ["O", 0.6624, 0.8316, 0.662], ["O", 0.5588, 0.6961, 0.7231], ["O", 0.1895, 0.6829, 0.8459], ["Ta", 0.146, 0.2405, 0.8301], ["O", 0.6669, 0.3314, 0.9582], ["Ta", 0.3847, 0.0207, 0.6875], ["Ta", 0.9373, 0.9484, 0.8596], ["O", 0.4436, 0.915, 0.7795], ["O", 0.6882, 0.1608, 0.7617], ["O", 0.6906, 0.3836, 0.6656], ["O", 0.2818, 0.6347, 0.9586], ["O", 0.1832, 0.8529, 0.958], ["O", 0.6686, 0.511, 0.9058], ["O", 0.0931, 0.4196, 0.6996], ["O", 0.962, 0.6131, 0.8018], ["O", 0.142, 0.6133, 0.7377], ["O", 0.2998, 0.1676, 0.9615], ["Ta", 0.0247, 0.2178, 0.6927], ["O", 0.8949, 0.7723, 0.7598], ["O", 0.1031, 0.2195, 0.7887], ["O", 0.6622, 0.6425, 0.7838], ["Ta", 0.3324, 0.336, 0.9364], ["O", 0.9838, 0.5511, 0.6638], ["Ta", 0.8355, 0.9881, 0.939], ["Y", 0.3534, 0.0941, 0.8661], ["O", 0.8161, 0.8255, 0.7129], ["O", 0.3271, 0.6546, 0.6642], ["O", 0.1875, 0.6299, 0.9011], ["O", 0.9093, 0.862, 0.8186], ["O", 0.4941, 0.1808, 0.716], ["O", 0.9474, 0.1044, 0.8344], ["O", 0.1417, 0.0992, 0.8593], ["Y", 0.1089, 0.4519, 0.9315], ["O", 0.4823, 0.4646, 0.9588], ["O", 0.8113, 0.6348, 0.9611], ["O", 0.8026, 0.6753, 0.6635], ["O", 0.5112, 0.5254, 0.6656], ["O", 0.2333, 0.8661, 0.6632], ["Ta", 0.7118, 0.7716, 0.7513], ["O", 0.9453, 0.9714, 0.905], ["O", 0.8798, 0.1667, 0.6662], ["O", 0.742, 0.5773, 0.8357], ["Ta", 0.343, 0.8203, 0.8135], ["O", 0.5203, 0.0285, 0.662], ["Y", 0.6433, 0.1481, 0.9309], ["Ta", 0.7982, 0.502, 0.9348], ["O", 0.2144, 0.8866, 0.8961], ["O", 0.5488, 0.2904, 0.8587], ["Ta", 0.6107, 0.4743, 0.8654], ["Ta", 0.8287, 0.5353, 0.6903], ["Y", 0.1497, 0.9944, 0.9312], ["O", 0.9545, 0.6296, 0.9111], ["O", 0.0071, 0.4041, 0.7791], ["Ta", 0.6512, 0.6943, 0.6866], ["O", 0.2118, 0.9503, 0.714], ["O", 0.9946, 0.2976, 0.8905], ["O", 0.6981, 0.84, 0.9593], ["O", 0.9508, 0.4758, 0.9579], ["Ta", 0.5058, 0.0668, 0.7508], ["Y", 0.3314, 0.5894, 0.8709], ["Ta", 0.8404, 0.6906, 0.8016], ["O", 0.1124, 0.0138, 0.7599], ["Ta", 0.0781, 0.7055, 0.879], ["O", 0.2276, 0.6404, 0.7961], ["Ta", 0.0288, 0.8975, 0.7241], ["Y", 0.3403, 0.8185, 0.9296], ["O", 0.4955, 0.9866, 0.9594], ["O", 0.1762, 0.2883, 0.6652], ["O", 0.4791, 0.772, 0.898], ["O", 0.4027, 0.136, 0.772], ["O", 0.3221, 0.3033, 0.7396], ["O", 0.9936, 0.0034, 0.9617]]}, "definitions": "The barrier for holes is the channel's valence edge less the insulator's, and that for electrons is the insulator's conduction edge less the channel's. By our own rule, the glass's valence edge passes over one filled level for every 20 anions, which in oxides usually puts it 0.2 to 0.7 eV under the highest, and with nitrogen can put it further. Its conduction edge passes over up to as many empty levels that are spread over fewer than ten atoms.", "run_times": ["r²SCAN and HSE06 on the channel's crystal (4 atoms): 11 s on 16 vCPUs (Intel Xeon).", "melt, quench and vibrations of the glass with PET-MAD, 6 runs (96 atoms): 1,650 to 1,811 s each on 4 vCPUs (AMD EPYC).", "r²SCAN relaxation of the glass in the DFT code, 6 runs (96 atoms): 253 to 549 s each on 16 vCPUs (AMD EPYC, Intel Xeon).", "levels of the glass in the DFT code, once with HSE06 and twice with dielectric-dependent PBE0, 6 runs (96 atoms): 205 to 773 s each on 16 vCPUs (AMD EPYC, Intel Xeon).", "melt and quench of the insulator on the channel with PET-MAD, 10 runs (273 atoms): 697 to 4,162 s each on 16 vCPUs (AMD EPYC, Intel Xeon).", "r²SCAN relaxation of the stack in the DFT code, 10 runs (363 atoms): 360 to 824 s each on 16 vCPUs (AMD EPYC, Intel Xeon)."]}